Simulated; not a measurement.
{"formula": "LaRhIrSi2", "space_group": "I-4m2", "property": "electric field gradients and quadrupole couplings", "method": {"name": "r²SCAN", "program": "dft", "known_error": "These runs use's own PAW data, which differ from the ground state's."}, "notes": ["The gradients are for atoms at rest. Vzz is the tensor's principal value of largest size. A coupling is the size of eQVzz/h, for the isotope's tabulated quadrupole moment Q (Stone, IAEA, INDC(NDS)-0833, 2021).", "Spin–orbit coupling is left out, which can move the gradients at and beside Ir. In our tests it moved some heavy elements' by next to nothing, and Bi's in Bi₂Se₃ by over half."], "caution": "Some of these results are doubtful; see the notes after them.", "values": {"sites": {"La": {"Vzz_1e21_V_per_m2": -6.86, "asymmetry": 0.0, "isotope": "139La", "quadrupole_coupling_size_MHz": 34.2, "highest_NQR_line_MHz": 7.32}, "Rh": {"Vzz_1e21_V_per_m2": -4.3, "asymmetry": 0.0}, "Ir": {"Vzz_1e21_V_per_m2": -7.59, "asymmetry": 0.0, "Vzz_axis": "along c", "isotope": "191Ir", "quadrupole_coupling_size_MHz": 150, "highest_NQR_line_MHz": 74.9}, "Si": {"Vzz_1e21_V_per_m2": 2.03, "asymmetry": 0.29}}}, "structure": {"cell": {"a": 4.121, "c": 10.39}, "sites": [["La", "2a", 0, 0, 0], ["Rh", "2c", 0, 0.5, 0.25], ["Ir", "2d", 0, 0.5, 0.75], ["Si", "4e", 0, 0, 0.3698]], "relaxed_in": "r²SCAN", "starting_structure": "a calculated one from the Alexandria database"}, "ground_state": {"method": "r²SCAN", "program": "dft", "energy_above_hull_meV_per_atom": 0, "magnetic_order": "none"}, "notes_on_the_results": {"notes": ["By Löwdin's projections in the DFT code, Ir's d orbitals hold 8.05 electrons, and dxy + dx²−y² − (dxz + dyz)/2 − dz² is −0.12, with z along the axis of Vzz. These counts move charge from anions to cations, so they compare only between sites with like neighbours, and to about 0.03 electron. A positive imbalance makes Vzz more positive, but uneven p orbitals, which aren't counted, often outweigh it.", "The gradient at Ir is less sure than the known error says.", "At La, Rh and Si, a coarser mesh of k-points may change the gradient by up to a quarter, or by 0.04 × 10²¹ V/m² where it is small."]}, "run_times": {"this_property": ["r²SCAN single point with electric field gradients (5 atoms, 4,608 k-points): 87 s on 4 vCPUs (Intel Xeon).", "r²SCAN single point with electric field gradients on a coarser k-mesh as a check (5 atoms, 2,048 k-points): 47 s on 4 vCPUs (Intel Xeon).", "r²SCAN single point (5 atoms, 972 k-points): 13 s on 4 vCPUs (AMD EPYC).", "Together these used 9.8 vCPU-minutes."]}}